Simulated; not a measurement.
{"property": "migration barrier, by several methods", "host": "Al2O3", "host_structure": "θ-phase", "defect": "interstitial H", "charge": -1, "unpaired_electrons": 0, "definition": "The highest point of the lowest path that was found on which the guest can travel without end in at least one direction, counted from the defect's lowest form (a form is a relaxed local minimum), at a fixed charge and spin. As for diffusion in equilibrium, the path needn't pass through that form, though a guest that starts there has to get out of it first. The guest may take a host atom's site while that atom stays beside it (within 3.3 Å for the lowest form, unless the path has a lower one, and about 4.7 Å on the way, or 0.3 Å more in the larger cell). It leaves out the energy to form the defect, and any trapping at others. That path is r²SCAN's, for travel along [0 1 0]. A rough first look in r²SCAN tried the charges +1 and −1. This one was taken as the lowest of those over part of the gap. It needn't be the stable one at a given Fermi level.", "in_every_method": "The structures are r²SCAN's, in fixed supercells on the host's r²SCAN lattice, and the other methods' values are at those. A method shares the doubts of those that it builds on. There is no zero-point, thermal or spin–orbit term, and the two functionals have no added dispersion term. The values are for supercells with no spin polarisation, and a state with opposite moments on two parts of the defect can be lower. A charged cell has a uniform background, and no correction, which would nearly cancel in a barrier.", "check_against_measurements": "The only measured barriers of interstitials in oxides were of H, Li and He in TiO₂, SnO₂ and In₂O₃. The methods agreed far better with each other than with those. The search can miss a lower form or path, which no later method would mend, and a measured barrier can include trapping or be along a harder direction.", "methods": [{"method": "r²SCAN", "program": "dft", "how": "Plane-wave PAW DFT, on the host's r²SCAN lattice, with the supercell fixed and all atoms free. Forms were relaxed from many starts and joined by climbing-image elastic bands, in r²SCAN at 420 eV, in 100 sites with one mean-value k-point. The search then went on from its low forms and hops in 240 sites with the Γ point. In all it took 86 relaxations and 49 bands in r²SCAN. r²SCAN's barrier is from single points on the deciding structures, at 520 eV with one mean-value k-point. Those runs were made earlier, and aren't among the times below.", "known_error": "It missed 5 measured barriers in oxides by 0.42 eV on average (at worst 1.16 too low).", "barrier_eV": 1.33}, {"method": "HSE06", "program": "dft", "how": "r²SCAN's value, plus the change from r²SCAN to HSE06 in self-consistent single points, in 100 sites at 520 eV with one mean-value k-point.", "known_error": "It missed 5 measured barriers in oxides by 0.44 eV on average (at worst 1.17 too low).", "barrier_eV": 1.29}, {"method": "RPA+ on r²SCAN's orbitals", "program": "dft", "how": "r²SCAN's value, plus the change from r²SCAN to exact exchange with random-phase correlation and a local short-range correction, evaluated once on r²SCAN's orbitals. That is for the whole cell of 100 sites at 500 eV, without the cores' correlation, at the one k-point (½, ½, 0).", "known_error": "It missed 5 measured barriers in oxides by 0.47 eV on average (at worst 1.16 too low). Another k-point moved its change by up to 0.24 eV in a test with a small gap, and by 0.03 or less in four others.", "barrier_eV": 1.35, "each_run_with_its_scf": ["10.2 minutes on 32 vCPUs, with 18 GiB", "11.5 minutes on 32 vCPUs, with 18 GiB"]}, {"method": "RPA+ on HSE06's orbitals", "program": "dft", "how": "HSE06's value, plus the change from HSE06 to exact exchange with random-phase correlation and a local short-range correction, evaluated once on HSE06's orbitals. That is for the whole cell of 100 sites at 500 eV, without the cores' correlation, at the one k-point (½, ½, 0).", "known_error": "It missed 5 measured barriers in oxides by 0.47 eV on average (at worst 1.16 too low). Other k-points moved its change by up to 0.05 eV in five hops in Si and Ge.", "barrier_eV": 1.36, "each_run_with_its_scf": ["12.9 minutes on 32 vCPUs, with 27 GiB", "13.7 minutes on 32 vCPUs, with 27 GiB"]}, {"method": "CCSD(T) embedded in RPA+", "program": "dft", "how": "The value in RPA+ on HSE06's orbitals, plus the change when coupled cluster with singles, doubles and perturbative triples replaces it for 58 electrons on and around 1 H, 5 Al and 7 O, in the same cell and at the same k-point. It keeps about 8 to 11 virtual natural orbitals for each occupied one, with an MP2 correction for more. The rest of the crystal stays in RPA+.", "known_error": "It missed 5 measured barriers in oxides by 0.46 eV on average (at worst 1.13 too low). A larger region or more virtual orbitals moved it by up to 0.03 eV in five simple closed-shell hops.", "barrier_eV": 1.37, "each_run_with_its_scf_and_rpa": ["33.8 minutes on 32 vCPUs, with 42 GiB", "33.0 minutes on 32 vCPUs, with 42 GiB"]}], "warnings_in_those_runs": {"correlation_precision": "With these settings, the correlated method runs partly below double precision."}, "structures": {"about": "r²SCAN's places in the smaller cell, in Å, of the atoms near the change, at the minimum and then at the saddle, where like atoms are paired by nearness. The saddle needn't lie beside the minimum, so the arrows needn't show a single hop, and an atom's periodic image may be nearer to the guest than the place that is shown. A star marks CCSD(T)'s region.", "unit_cell_ang": [[11.807, 0.0, 0.0], [0.0, 2.909, 0.0], [-1.365, 0.0, 5.451]], "supercell_ang": [[4.539, -7.273, 5.451], [-4.539, -7.273, -5.451], [2.729, 0.0, -10.903]], "atoms": ["H* 0.00 0.00 0.00 → -0.75 -0.52 -0.92", "Al* 0.92 1.29 0.27 → 0.96 1.44 0.29", "Al* 0.93 -1.29 0.27 → 0.93 -1.43 0.24", "Al* -2.27 0.00 -1.93 → -2.10 -0.04 -1.77", "O* 0.64 -1.51 -1.48 → 0.91 -1.54 -1.50", "O* -2.05 0.00 -0.20 → -2.54 0.06 -0.03", "O* 2.11 0.00 0.64 → 1.91 0.00 0.58", "O* 0.64 1.51 -1.48 → 0.61 1.47 -1.43", "O* -0.34 1.50 1.61 → -0.36 1.42 1.51", "O* -0.34 -1.50 1.61 → -0.36 -1.43 1.52", "O* -0.95 0.00 -3.16 → -0.92 0.01 -3.22", "Al* 0.89 0.00 -2.54 → 0.90 -0.01 -2.55", "Al* -2.16 -1.46 0.94 → -2.23 -1.47 0.97", "O -1.83 -2.90 -0.22 → -1.84 -2.91 -0.19", "Al -2.16 1.46 0.94 → -2.25 1.52 1.00", "O -3.17 -1.47 -2.23 → -3.15 -1.45 -2.20", "Al -0.48 0.00 2.91 → -0.49 0.00 2.89", "Al -2.22 -2.91 -1.93 → -2.22 -2.89 -1.91", "O -0.95 -2.92 -3.18 → -0.93 -2.89 -3.16", "O -2.32 0.00 2.30 → -2.32 0.00 2.38"]}, "run_times": ["r²SCAN single point, in the DFT code, 2 runs (101 atoms): 8 to 9 s each on 16 vCPUs (AMD EPYC).", "HSE06 single point, in the DFT code, 2 runs (101 atoms): 28 to 30 s each on 16 vCPUs (AMD EPYC).", "RPA+ single point on r²SCAN's orbitals, in the DFT code, 2 runs (101 atoms): 612 to 693 s each on 32 vCPUs (AMD EPYC).", "RPA+ single point on HSE06's orbitals, in the DFT code, 2 runs (101 atoms): 777 to 820 s each on 32 vCPUs (AMD EPYC).", "CCSD(T) within RPA+ single point on HSE06's orbitals, in the DFT code, 2 runs (101 atoms): 1,979 to 2,027 s each on 32 vCPUs (AMD EPYC)."]}